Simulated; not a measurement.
{"property": "energy of a planar fault", "host": "SiC", "host_structure": "wurtzite", "fault": "inversion domain boundary of the type IDB* on (1 1 -2 0)", "series": ["The inversion domain boundary of the type IDB* on (1 1 -2 0) in wurtzite crystals", "Planar faults in wurtzite SiC"], "definition": "The energy is the excess over the perfect crystal, for each unit of the fault's area. The two elements change places across the boundary, and one side is shifted by c/2, so that as built no like atoms bond.", "method": "r²SCAN, with plane waves and PAW, in a periodic cell of 152 atoms with no vacuum, and two boundaries in its 58 Å. The learned potential PET-MAD relaxed 4 shaken starts, and 4 in cells doubled in the plane. r²SCAN relaxed the ideal structure, the potential's lowest and a shake of the best, with the atoms and the cell's third vector free. No atom was added or removed. The plane waves faded out smoothly about a cutoff of 390 eV, with Gaussian smearing of 0.01 eV, and energies are taken to zero width. It was relaxed on 6×5×1 k-points, and its energy is on 9×9×1. The DFT code's search for lower electronic states ran on each final structure, and included magnetic ones. HSE06, PBEsol and LDA repeated it as single points on r²SCAN's structures, at 390, 390 and 390 eV. The structures were scaled by 1.000 for PBEsol and 0.994 for LDA, which brings the pure host to that functional's own volume. HSE06 took the coarser mesh, and its energies add r²SCAN's change from that to the finer one. TASK gave band edges alone. There is no spin–orbit coupling, and no vibration or temperature. Neighbours are listed out to 2.30 Å, or to 1.22 times the nearest one's distance if that is more.", "known_errors": "Boundaries of this sort haven't been checked against measurements. Cells half as long again moved 14 faults' energies by 1.2 mJ/m² (0.5%) on average, and at most by 9 (2.5%). A search with about three times the starts changed none of 19 boundaries drawn at random.", "fault_energy_mJ_per_m2": {"r2SCAN": 530, "HSE06": 540, "PBEsol": 545, "LDA": 564}, "agreement": "The methods agree on the sign. They span 34, or 6% of their mean size.", "band_edges": {"about": "These are one-electron levels of the repeated cell, with no exciton. Each shift is from the perfect crystal's edge, aligned by the atoms' potentials midway between faults, and a narrowing over the gap means that the bands overlap. r²SCAN looked for the edges at the crystal's valleys and along lines of the plane's zone, and the other functionals took its best k-points, which are in the cell's first two reciprocal vectors. A share is a level's within 4 Å of a fault's middle, where 32% of the atoms lie. A level that the fault binds weakly or repels depends on the faults' spacing. A shift away from the gap comes from the repetition, and a lone fault has none. Against 12 measured falls of an exciton's energy at stacking faults, HSE06's narrowing had a median error of 23% (0.03 eV). It was within 15% for six of seven faults in 4H-SiC and 78% too large for the (4,1) fault, and 31 to 52% too small in GaN, ZnO and GaAs. Other boundaries' levels weren't checked. Cells half as long again moved five narrowings by 0.02 eV (14%) on average, and more than doubled 3C-SiC's, which is polar.", "HSE06": {"perfect_gap_eV": 3.16, "narrowing_eV": -0.02, "last_filled_level": {"shift_eV": 0.016, "share_near_a_fault": 0.64, "k_in_the_plane": [0.0, 0.0]}, "first_empty_level": {"shift_eV": 0.036, "share_near_a_fault": 0.22, "k_in_the_plane": [0.0, 0.0]}}, "r2SCAN": {"perfect_gap_eV": 2.659, "narrowing_eV": -0.018, "last_filled_level": {"shift_eV": 0.018, "share_near_a_fault": 0.67, "k_in_the_plane": [0.0, 0.0]}, "first_empty_level": {"shift_eV": 0.036, "share_near_a_fault": 0.22, "k_in_the_plane": [0.0, 0.0]}}, "TASK": {"perfect_gap_eV": 3.053, "narrowing_eV": -0.022, "last_filled_level": {"shift_eV": 0.019, "share_near_a_fault": 0.72, "k_in_the_plane": [0.0, 0.0]}, "first_empty_level": {"shift_eV": 0.04, "share_near_a_fault": 0.2, "k_in_the_plane": [0.0, 0.0]}}, "agreement_on_the_narrowing": "The methods agree on the sign. They span 0.004, or 20% of their mean size."}, "at_the_fault_r2SCAN": {"energy_for_each_cell_of_the_plane_meV": 889.4, "area_of_that_cell_ang2": 26.89, "on_the_coarser_mesh_mJ_per_m2": 530, "expansion_along_the_normal_ang": 0.031, "nearest_inequivalent_atoms": [{"element": "Si", "height_ang": -5.4, "neighbours_ang": "3 C at 1.883, 1 C at 1.897", "bader_charge_e": 2.9}, {"element": "C", "height_ang": -5.4, "neighbours_ang": "3 Si at 1.883, 1 Si at 1.897", "bader_charge_e": -2.9}, {"element": "Si", "height_ang": -3.86, "neighbours_ang": "2 C at 1.883, 1 C at 1.888, 1 C at 1.897", "bader_charge_e": 2.89}, {"element": "C", "height_ang": -3.86, "neighbours_ang": "3 Si at 1.884, 1 Si at 1.897", "bader_charge_e": -2.9}, {"element": "Si", "height_ang": -2.32, "neighbours_ang": "1 C at 1.864, 1 C at 1.879, 2 C at 1.887", "bader_charge_e": 2.91}, {"element": "C", "height_ang": -2.32, "neighbours_ang": "1 Si at 1.873, 1 Si at 1.879, 2 Si at 1.888", "bader_charge_e": -2.9}, {"element": "Si", "height_ang": -0.82, "neighbours_ang": "1 C at 1.851, 1 C at 1.873, 1 C at 1.880, 1 C at 1.894", "bader_charge_e": 2.92}, {"element": "C", "height_ang": -0.82, "neighbours_ang": "1 Si at 1.851, 1 Si at 1.864, 1 Si at 1.880, 1 Si at 1.894", "bader_charge_e": -2.92}]}, "starts_on_the_coarser_mesh_r2SCAN": [{"start": "the ideal structure", "atoms": 152, "energy_mJ_per_m2": 530, "sideways_move_from_the_ideal_ang": 0.12, "ended": "as the one given"}, {"start": "the potential's lowest", "atoms": 152, "energy_mJ_per_m2": 530, "sideways_move_from_the_ideal_ang": 0.12}, {"start": "the potential's lowest", "atoms": 152, "energy_mJ_per_m2": 726, "sideways_move_from_the_ideal_ang": 0.17}, {"start": "a shake of the best", "atoms": 152, "energy_mJ_per_m2": 530, "sideways_move_from_the_ideal_ang": 0.12}], "perfect_crystal_r2SCAN": {"space_group": "P6_3mc (186)", "unstrained_cell_to_which_the_indices_refer": {"a_ang": 3.075, "b_ang": 3.075, "c_ang": 5.048, "alpha": 90.0, "beta": 90.0, "gamma": 120.0}, "bulk_modulus_at_fixed_shape_and_sites_GPa": 227, "unstrained_gap_eV": 2.66, "atoms": [{"element": "Si", "neighbours_ang": "3 C at 1.883, 1 C at 1.897", "bader_charge_e": 2.9}, {"element": "C", "neighbours_ang": "3 Si at 1.883, 1 Si at 1.897", "bader_charge_e": -2.9}]}, "structure_r2SCAN": {"space_group": "Pnma (62)", "cell_ang": [[5.048, 0.0, 0.0], [0.0, 5.327, 0.0], [0.0, 0.0, 58.494]], "atoms_ang": ["Si 4.983 0.888 0.737", "Si 2.459 4.439 0.737", "C 3.086 0.888 0.737", "C 0.562 4.439 0.737", "Si 4.983 3.551 2.275", "Si 2.459 1.775 2.275", "C 3.086 3.551 2.275", "C 0.562 1.776 2.275", "Si 4.983 0.888 3.813", "Si 2.459 4.439 3.813", "C 3.086 0.888 3.812", "C 0.562 4.439 3.812", "Si 4.983 3.551 5.350", "Si 2.459 1.775 5.350", "C 3.086 3.551 5.350", "C 0.562 1.776 5.350", "Si 4.983 0.888 6.888", "Si 2.459 4.439 6.888", "C 3.086 0.887 6.888", "C 0.562 4.439 6.888", "Si 4.983 3.552 8.426", "Si 2.459 1.775 8.426", "C 3.086 3.551 8.426", "C 0.562 1.776 8.426", "Si 4.983 0.888 9.962", "Si 2.459 4.439 9.962", "C 3.086 0.888 9.963", "C 0.561 4.439 9.963", "Si 4.981 3.549 11.502", "Si 2.457 1.778 11.502", "C 3.092 3.546 11.500", "C 0.568 1.781 11.500", "Si 4.984 0.863 13.006", "Si 2.459 4.463 13.006", "C 3.090 0.876 13.007", "C 0.566 4.450 13.007", "C 2.579 3.540 14.639", "C 5.103 1.787 14.639", "Si 0.686 3.527 14.640", "Si 3.210 1.800 14.640", "C 2.577 0.883 16.146", "C 5.101 4.444 16.146", "Si 0.688 0.885 16.143", "Si 3.213 4.441 16.143", "C 2.584 3.552 17.683", "C 5.108 1.775 17.683", "Si 0.686 3.551 17.684", "Si 3.210 1.776 17.684", "C 2.583 0.887 19.220", "C 5.107 4.440 19.220", "Si 0.686 0.888 19.220", "Si 3.210 4.438 19.220", "C 2.583 3.551 20.758", "C 5.107 1.776 20.758", "Si 0.686 3.551 20.758", "Si 3.210 1.775 20.758", "C 2.583 0.887 22.296", "C 5.107 4.439 22.296", "Si 0.686 0.888 22.296", "Si 3.210 4.439 22.296", "C 2.583 3.551 23.834", "C 5.107 1.776 23.834", "Si 0.686 3.551 23.833", "Si 3.210 1.775 23.833", "C 2.583 0.888 25.371", "C 5.107 4.439 25.371", "Si 0.686 0.888 25.371", "Si 3.210 4.439 25.371", "C 2.583 3.551 26.909", "C 5.107 1.776 26.909", "Si 0.686 3.551 26.909", "Si 3.210 1.776 26.909", "C 2.583 0.888 28.447", "C 5.107 4.439 28.447", "Si 0.686 0.888 28.447", "Si 3.210 4.439 28.447", "C 2.583 3.551 29.984", "C 5.107 1.776 29.984", "Si 0.686 3.551 29.984", "Si 3.210 1.776 29.984", "C 2.583 0.888 31.522", "C 5.107 4.439 31.522", "Si 0.686 0.888 31.522", "Si 3.210 4.439 31.522", "C 2.583 3.551 33.060", "C 5.107 1.776 33.060", "Si 0.686 3.551 33.060", "Si 3.210 1.775 33.060", "C 2.583 0.887 34.597", "C 5.107 4.439 34.597", "Si 0.686 0.888 34.597", "Si 3.210 4.439 34.597", "C 2.583 3.551 36.135", "C 5.107 1.776 36.135", "Si 0.686 3.551 36.135", "Si 3.210 1.775 36.135", "C 2.583 0.887 37.673", "C 5.107 4.440 37.673", "Si 0.686 0.888 37.673", "Si 3.210 4.438 37.673", "C 2.584 3.552 39.211", "C 5.108 1.775 39.211", "Si 0.686 3.551 39.210", "Si 3.210 1.776 39.210", "C 2.577 0.883 40.747", "C 5.101 4.444 40.747", "Si 0.688 0.885 40.750", "Si 3.213 4.441 40.750", "C 2.579 3.540 42.254", "C 5.103 1.787 42.254", "Si 0.686 3.527 42.253", "Si 3.210 1.800 42.253", "Si 4.984 0.863 43.887", "Si 2.459 4.463 43.887", "C 3.090 0.876 43.887", "C 0.566 4.450 43.887", "Si 4.981 3.549 45.391", "Si 2.457 1.778 45.391", "C 3.092 3.546 45.393", "C 0.568 1.781 45.393", "Si 4.983 0.888 46.931", "Si 2.459 4.439 46.931", "C 3.086 0.888 46.930", "C 0.561 4.439 46.930", "Si 4.983 3.552 48.468", "Si 2.459 1.775 48.468", "C 3.086 3.551 48.468", "C 0.562 1.776 48.468", "Si 4.983 0.888 50.005", "Si 2.459 4.439 50.005", "C 3.086 0.887 50.005", "C 0.562 4.439 50.005", "Si 4.983 3.551 51.543", "Si 2.459 1.775 51.543", "C 3.086 3.551 51.543", "C 0.562 1.776 51.543", "Si 4.983 0.888 53.081", "Si 2.459 4.439 53.081", "C 3.086 0.888 53.081", "C 0.562 4.439 53.081", "Si 4.983 3.551 54.618", "Si 2.459 1.775 54.618", "C 3.086 3.551 54.618", "C 0.562 1.776 54.618", "Si 4.983 0.888 56.156", "Si 2.459 4.439 56.156", "C 3.086 0.888 56.156", "C 0.562 4.439 56.156", "Si 4.983 3.551 57.694", "Si 2.459 1.776 57.694", "C 3.086 3.551 57.694", "C 0.562 1.776 57.694"]}, "run_times": ["r²SCAN relaxation of the perfect crystal, in the DFT code (4 atoms): 8 s on 8 vCPUs (AMD EPYC).", "a search of a boundary's structures on the learned potential PET-MAD (152 atoms): 161 s on 16 vCPUs (AMD EPYC).", "r²SCAN relaxation of a fault, with single points of it and of the perfect crystal, in the DFT code (152 atoms): 1,536 s on 16 vCPUs (AMD EPYC).", "HSE06 single points on r²SCAN's structures, in the DFT code (152 atoms): 1,889 s on 32 vCPUs (Intel Xeon).", "PBEsol search for the perfect crystal's volume, in the DFT code (4 atoms): 11 s on 8 vCPUs (Intel Xeon).", "PBEsol single points on r²SCAN's structures, in the DFT code, 2 runs (152 atoms): 103 to 150 s each on 16 vCPUs (AMD EPYC, Intel Xeon 6975P-C).", "LDA search for the perfect crystal's volume, in the DFT code (4 atoms): 10 s on 8 vCPUs (Intel Xeon).", "LDA single points on r²SCAN's structures, in the DFT code, 2 runs (152 atoms): 153 to 195 s each on 16 vCPUs (Intel Xeon).", "TASK single points on r²SCAN's structures, in the DFT code, 2 runs (152 atoms): 227 to 362 s each on 16 vCPUs (Intel Xeon 6975P-C)."]}